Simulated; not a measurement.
{"what": "The least recoil energy that knocks Cl off a surface, as in sputtering and in the ion step of plasma atomic layer etching", "surface": "bare monoclinic ZrO₂(-111), then modified (O replaced by 2 Cl: 1 in the cell, or 0.8 per nm²)", "kick": "It's given to the Cl atom, along the outward normal.", "series": "Other records change the material, its ending, the modifier, its coverage, the kicked atoms or the angle.", "method": "Born–Oppenheimer molecular dynamics in plane-wave PAW DFT, with r²SCAN in VASP, a cutoff of 400 eV and no dipole correction. It has Γ alone, Gaussian smearing of 0.08 eV, whose free energy it follows, and the PAW files Cl, O and Zr_sv.", "search": "The kicked atoms are given one common velocity, and the rest start still, at 0 K. Velocity Verlet moves them on VASP's forces, with no thermostat and a time step that keeps each move under about 0.1 Å. As bonds stretch, the electrons are solved again from spin-polarised starts, and a lower state is taken. A trial near the threshold then goes back to about where that state became the lower. The energy that it still gains is added to the outward motion of the kicked atoms and their ligands. A trial ends once the leading atom has turned back, or has come clear, with whatever it carries, by 2.5 Å more than the covalent radii's sum and at least 4 Å, or by 0.8 Å less once it's over the whole slab and pulled by under 0.2 eV/Å. One that does neither in 1.6 ps or 700 steps, or that nears the slab's next image, counts as not leaving. One that is clear counts as leaving if it has energy to spare. That is its kinetic energy along the normal, less the binding that remains and the numerical drift of the total energy, of which a hot molecule, or one with atoms that weren't kicked, is charged only its rise's share. The binding comes from the slab and the fragment calculated apart, each neutral and as it stands. Kicks are tried until one that takes it off and one that doesn't lie within 6%. That assumes that a stronger kick never does less, which can fail where the atom runs into others or can take them with it. Where that seemed likely, a weaker kick was tried too.", "limits": "This is one site and one direction, and counts only the first flight. What leaves is taken to be neutral, and the electrons stay in their lowest state that was found. Their total spin is free to change, which a real flight may be too quick for, and would then cost more. There are no vibrations, which would spread the threshold, and no spin–orbit coupling, which would lower it for a heavy open-shell atom. It isn't the ion energy at which sputtering begins, since an ion passes on only part of its energy, and that has to be turned outwards.", "check_against_measurements": "Three thresholds in r²SCAN were checked against electron-beam damage. A threshold's largest part is the energy to free an atom, which was checked by 24 elements' cohesive energies, without zero-point or spin–orbit terms. In r²SCAN those are a mean of 0.36 eV (6%) off, and the differences between elements 0.51 eV (25%), of which 94% have the right sign. The three thresholds meet the marks that were set beforehand, and those differences miss theirs, of 20%. Neither check has a surface of this sort, so it's unchecked.", "slab": "Zr₃₆Cl₂O₇₁, over 133 Å². The slab was cut from the bulk crystal, with 3 trilayers, of which the lowest is held. Its back is bare and relaxed. The modified layer is the lowest, in r²SCAN+rVV10 in our DFT code, of those that learned potentials proposed after 6,002 trial structures. A plasma leaves a layer that is less ordered, and often thicker. Its lattice is r²SCAN+rVV10's, from our DFT code. Its free atoms were relaxed in r²SCAN in VASP, to a largest force of 0.04 eV/Å.", "threshold_in_r²SCAN": {"eV": 6.19, "between_eV": [5.884, 6.208], "found": "where the spare energy vanishes, by interpolation", "the_Cl_leaves_just_above_it_as": "Cl", "ratio_to_the_frozen_removal_energy": 1.13}, "doubts": ["Some of these results are doubtful; see the notes after them."], "the_kicked_atoms": {"about": "In r²SCAN, before the kick. Bonds are judged by distance, up to 1.25 times the covalent radii's sum, but none is counted between a compound's cations, and only one for an H on a non-metal. Bader's charges scatter by about 0.1 e between like atoms.", "kicked_mass_Da": 35.5, "depth_of_the_Cl_under_the_highest_atom_Å": 0.16, "bonds_to_the_rest_Å": {"Cl–Zr": [2.59, 2.69]}, "Bader_charges_e": {"the_kicked_Cl": -0.71, "mean_of_the_atoms_that_hold_it": {"Zr": 2.62}}, "the_slab's_gap_on_these_k_points_eV": 4.08}, "frozen_removal_energy": {"about": "The energy to take the kicked atoms far away with every atom frozen, theirs and the slab's, as single points on the r²SCAN structure. The slab and the free atoms are each neutral, and each the lowest that a few starting spins led to. The other methods start from r²SCAN's electronic states, and only rVV10 has long-range dispersion. Nothing relaxes, so it's more than a desorption energy.", "eV": {"r²SCAN": 5.48, "r²SCAN+rVV10": 5.62, "PBEsol": 5.61, "RPBE": 4.97, "HSE06": 5.4}, "the_methods": "agree that it costs energy", "spread_eV": 0.65, "spread_%_of_r²SCAN's": 11.8, "moments_in_r²SCAN_μB": {"free Cl": 1, "the slab that is left": 1.0}}, "trials_in_r²SCAN": [{"kick_eV": 5.884, "outcome": "Cl comes clear, but would fall back", "after_fs": 93, "steps_calculated": 41, "highest_rise_Å": 3.59, "kinetic_energy_along_the_normal_eV": 1.33, "binding_that_remains_eV": 1.6, "spare_eV": -0.31, "drift_of_the_total_energy_%_of_the_kick": 0.8}, {"kick_eV": 6.208, "outcome": "Cl leaves", "after_fs": 85, "steps_calculated": 40, "highest_rise_Å": 3.53, "kinetic_energy_along_the_normal_eV": 1.69, "binding_that_remains_eV": 1.62, "spare_eV": 0.02, "drift_of_the_total_energy_%_of_the_kick": 0.8}, {"kick_eV": 6.549, "outcome": "Cl leaves", "after_fs": 81, "steps_calculated": 40, "highest_rise_Å": 3.54, "kinetic_energy_along_the_normal_eV": 2.03, "binding_that_remains_eV": 1.61, "spare_eV": 0.37, "drift_of_the_total_energy_%_of_the_kick": 0.8}, {"kick_eV": 7.969, "outcome": "Cl leaves", "after_fs": 66, "steps_calculated": 39, "highest_rise_Å": 3.48, "kinetic_energy_along_the_normal_eV": 3.49, "binding_that_remains_eV": 1.57, "spare_eV": 1.87, "drift_of_the_total_energy_%_of_the_kick": 0.6}], "the_slowest_flight_that_left": {"about": "In r²SCAN, after the kick of 6.208 eV. The rise, the kinetic energy and the pull are along the normal, for the centre of mass of the kicked atoms with any ligands that hung on them, less any that have broken away. Their moment is that within the PAW spheres, which hold only part of it.", "columns": ["fs", "rise_Å", "kinetic_energy_eV", "the_cell's_potential_energy_eV", "pull_back_eV_per_Å", "moment_μB"], "rows": [[9.18, 0.52, 5.59, 0.61, 1.88, 0.0], [19.38, 1.06, 4.52, 1.64, 1.97, 0.0], [28.8, 1.5, 3.71, 2.41, 1.66, 0.0], [41.38, 2.04, 2.93, 3.14, 1.26, 0.0], [55.44, 2.57, 2.35, 3.67, 0.95, 0.0], [68.3, 3.01, 1.99, 4.02, 0.7, 0.0], [85.04, 3.53, 1.69, 4.36, 0.45, 0.0]], "hardest_pull_eV_per_Å": 2.05, "at_a_rise_of_Å": 0.79, "as_Cl_comes_clear": {"angle_from_the_normal_deg": 11, "kinetic_energy_of_its_sideways_motion_eV": 0.07, "kinetic_energy_of_the_slab_eV": 0.15, "largest_move_of_an_atom_of_the_slab_Å": 0.28}}, "least_energy_of_a_particle_that_could_give_the_kick": {"about": "By the kinematics of one elastic head-on collision, from the r²SCAN threshold. They hold only for one direct hit from behind the atom, as by an electron that has crossed a thin foil, and aren't thresholds for a plasma's ions.", "an_ion_eV": {"He": 17.0, "Ne": 6.69, "Ar": 6.21, "Kr": 7.41, "Xe": 9.24}, "an_electron_keV": 91.8}, "tests_of_the_method": {"The frozen removal energy in r²SCAN on a shifted 2×2 mesh": {"eV": 5.49, "difference_eV": 0.01, "difference_%": 0.2}}, "structure": {"about": "In Å, with atoms counted from 0.", "cell": [[11.97, 0.0, 0.0], [-4.981, 11.115, 0.0], [0.0, 0.0, 23.6]], "symbols": ["O", "O", "O", "O", "O", "O", "O", "O", "O", "Zr", "Zr", "Zr", "O", "O", "O", "Zr", "Zr", "Zr", "Zr", "Zr", "Zr", "O", "O", "O", "Zr", "Zr", "Zr", "O", "O", "O", "O", "O", "O", "O", "O", "O", "O", "O", "O", "O", "O", "O", "O", "O", "O", "Zr", "Zr", "Zr", "O", "O", "O", "Zr", "Zr", "Zr", "Zr", "Zr", "Zr", "O", "O", "O", "Zr", "Zr", "Zr", "O", "O", "O", "O", "O", "O", "O", "O", "O", "O", "O", "O", "O", "O", "O", "O", "O", "O", "Zr", "Zr", "Zr", "O", "O", "O", "Zr", "Zr", "Zr", "Zr", "Zr", "Zr", "O", "O", "O", "Zr", "Zr", "Zr", "O", "O", "O", "O", "O", "O", "O", "O", "Cl", "Cl"], "positions": [[-3.298, 10.642, 2.0], [2.352, 6.937, 2.0], [8.003, 3.232, 2.0], [5.032, 4.147, 2.446], [10.682, 0.442, 2.446], [-0.619, 7.852, 2.446], [4.436, 0.532, 2.537], [5.106, 7.942, 2.537], [-1.214, 4.237, 2.537], [-1.773, 9.757, 2.899], [3.877, 6.052, 2.899], [9.528, 2.347, 2.899], [2.582, 4.364, 2.926], [8.232, 0.659, 2.926], [-3.069, 8.069, 2.926], [3.832, 2.599, 3.155], [4.501, 10.009, 3.155], [-1.819, 6.304, 3.155], [0.657, 3.833, 3.431], [6.307, 0.128, 3.431], [6.976, 7.538, 3.431], [1.8, 2.027, 3.142], [2.47, 9.437, 3.142], [8.12, 5.732, 3.142], [0.589, 0.353, 3.428], [1.258, 7.762, 3.428], [6.909, 4.058, 3.428], [5.876, 2.143, 3.948], [6.546, 9.553, 3.948], [0.226, 5.848, 3.948], [0.108, 9.667, 4.149], [5.758, 5.962, 4.149], [-0.562, 2.257, 4.149], [-2.708, 10.508, 4.498], [2.943, 6.803, 4.498], [8.593, 3.098, 4.498], [3.775, 2.974, 5.147], [4.444, 10.355, 5.144], [-1.875, 6.676, 5.135], [1.05, 3.919, 5.521], [6.698, 0.224, 5.514], [7.359, 7.622, 5.523], [0.252, 0.313, 5.741], [0.905, 7.715, 5.744], [6.568, 4.024, 5.745], [5.535, 2.082, 6.049], [6.214, 9.485, 6.052], [-0.095, 5.774, 6.063], [4.249, 0.476, 6.179], [4.929, 7.88, 6.263], [-1.396, 4.17, 6.173], [0.405, 9.712, 6.308], [6.027, 6.017, 6.342], [-0.272, 2.299, 6.298], [-2.675, 11.032, 6.525], [2.942, 7.306, 6.528], [8.628, 3.591, 6.486], [-1.542, 9.135, 6.645], [4.097, 5.436, 6.616], [9.74, 1.727, 6.597], [2.79, 3.851, 6.796], [8.442, 0.124, 6.766], [-2.838, 7.552, 6.745], [1.786, 1.901, 7.093], [2.454, 9.302, 7.07], [8.091, 5.591, 7.092], [1.657, 5.692, 7.31], [7.303, 1.994, 7.303], [-3.995, 9.397, 7.3], [4.568, 2.943, 7.679], [5.259, 10.391, 7.662], [-1.16, 6.567, 7.654], [0.459, 10.33, 8.31], [6.105, 6.482, 8.456], [-0.243, 2.819, 8.331], [-2.392, 11.059, 8.668], [3.302, 7.359, 8.677], [8.937, 3.667, 8.633], [2.448, 3.78, 8.906], [8.12, 0.068, 8.861], [-3.186, 7.45, 8.866], [1.465, 1.85, 9.398], [2.077, 9.256, 9.421], [7.883, 5.459, 9.25], [0.251, 0.161, 9.714], [0.809, 7.635, 9.261], [6.615, 3.902, 9.685], [2.057, 5.804, 9.505], [7.704, 2.066, 9.387], [-3.62, 9.467, 9.386], [4.552, 3.311, 9.657], [5.212, 10.747, 9.64], [-1.124, 7.041, 9.627], [5.813, 1.55, 9.964], [6.427, 8.902, 9.875], [0.131, 5.305, 9.969], [-0.519, 10.992, 9.916], [4.972, 7.322, 9.94], [-1.144, 3.568, 9.947], [-1.741, 9.07, 10.258], [4.114, 5.286, 10.097], [9.579, 1.695, 10.267], [3.331, 1.753, 10.372], [4.018, 9.242, 10.308], [-2.332, 5.438, 10.35], [0.367, 2.678, 10.834], [0.959, 10.034, 10.829], [6.796, 6.392, 11.532], [2.562, 7.076, 11.691]], "held_atoms": [0, 1, 2, 3, 4, 5, 6, 7, 8, 9, 10, 11, 12, 13, 14, 15, 16, 17, 18, 19, 20, 21, 22, 23, 24, 25, 26, 27, 28, 29, 30, 31, 32, 33, 34, 35], "kicked_atoms": [107], "direction_of_the_kick": [0, 0, 1], "moves_of_over_0.2_Å_by_the_end_of_the_trial_at_6.208_eV": {"O 86": [0.12, 0.01, 0.24], "O 94": [0.05, -0.12, 0.24], "Cl 107": [-0.3, 0.15, 3.53]}}, "notes_on_the_results": {"doubts": ["At 6.208 eV, Cl came clear with no moment, though it has an odd number of electrons when neutral. So it's probably an ion there, and the binding that remains, 1.62 eV (26% of the kick), includes the cost of making it neutral. As an ion, it may leave after a weaker kick."]}, "run_times": ["r²SCAN relaxation in VASP (109 atoms): 788 s on 32 vCPUs (AMD EPYC).", "single point in VASP (r²SCAN), 8 runs (108 to 109 atoms): 119 to 1,449 s each on 32 vCPUs (AMD EPYC, Intel Xeon).", "single points of a free atom or molecule in VASP, in several spin states (r²SCAN) (1 atoms): 31 s on 16 vCPUs (AMD EPYC).", "a leg of a r²SCAN trajectory in VASP, 7 runs (109 atoms): 478 to 4,942 s each on 32 vCPUs (AMD EPYC, Intel Xeon).", "single points in VASP (r²SCAN, r²SCAN+rVV10, PBEsol, RPBE), 2 runs (108 to 109 atoms): 293 to 650 s each on 32 vCPUs (AMD EPYC, Intel Xeon).", "single points of a free atom or molecule in VASP, in several spin states (r²SCAN, r²SCAN+rVV10, PBEsol, RPBE) (1 atoms): 41 s on 16 vCPUs (AMD EPYC).", "r²SCAN single point in VASP, with Bader's charges by critic2 (109 atoms): 149 s on 32 vCPUs (Intel Xeon).", "single points in VASP (r²SCAN, HSE06), 2 runs (108 to 109 atoms): 885 to 2,727 s each on 32 vCPUs (AMD EPYC).", "single points of a free atom or molecule in VASP, in several spin states (r²SCAN, HSE06) (1 atoms): 42 s on 16 vCPUs (Intel Xeon)."]}